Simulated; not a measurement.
{"formula": "Sc", "space_group": "P6_3/mmc", "property": "relaxed structure and ground state", "method": {"name": "r²SCAN+rVV10", "program": "dft", "in_general": "The crystal is relaxed with density functional theory in a plane-wave PAW code, using r²SCAN+rVV10, with spin. That is r²SCAN, a meta-GGA functional, with the nonlocal rVV10 term for dispersion forces. DFT starts from a learned potential's guess (PET-MAD or PET-OMat) where that lies near the starting structure, and from the starting structure too where the guess goes far. A few collinear magnetic orders are tried wherever a moment survives, and the relaxation keeps the starting symmetry unless such an order lowers it. All this is at 0 K, for perfectly ordered crystals, without zero-point energy, spin–orbit coupling or a Hubbard U."}, "structure": {"cell": {"a": 3.278, "c": 5.316}, "sites": [["Sc", "2c", "1/3", "2/3", 0.25]], "relaxed_in": "r²SCAN+rVV10", "starting_structure": "a measured one from the Crystallography Open Database", "before_relaxation": {"space_group": "P6_3/mmc", "cell": {"a": 3.309, "c": 5.268}, "sites": [["Sc", "2c", "1/3", "2/3", 0.25]]}}, "values": {"volume_Å3_per_atom": 24.73, "density_g_per_cm3": 3.02, "formation_energy_eV_per_atom": 0.0, "cohesive_energy_eV_per_atom": 4.21, "band_gap_eV": 0.0, "magnetic_order": "ferromagnetic", "net_spin_moment_μB_per_formula_unit": 0.68, "largest_atomic_spin_moment_μB": 0.45}, "measured": ["Measured at an unlisted temperature: a = 3.309 Å and c = 5.268 Å (Saw et al., Physical Review B, 1983; COD 9011704). The relaxed volume is 1.0% smaller."], "notes_on_the_results": {"notes": ["Relaxed Sc: space group P6_3/mmc, 2 atoms in the primitive cell, 24.73 Å³ per atom, 3.02 g/cm³", "Neighbours: Sc has 12 Sc (6 at 3.26 and 6 at 3.28 Å) [anticuboctahedron].", "Formation energy: 0.000 eV per atom, from hcp Sc (space group P6_3/mmc, ferromagnetic in r²SCAN+rVV10, unlike the real metal; the moments lower it by about 40 meV per atom).", "Magnetism: ferromagnetic, with a net moment of 0.68 μB per formula unit (μ₀M = 0.320 T). The moments within atomic spheres, whose radii are about 0.4 of each atom's shortest bond and so grow with it, are Sc 0.45 μB.", "This is the lowest state found from eight collinear starts. On the structure relaxed from parallel spins, rougher runs with fewer k-points give the states these energies in meV per Sc, by the share of Sc–Sc pairs that are opposed: parallel, 0; half at 3.26 Å, +13.4; all at 3.26 Å (0.2 μB on Sc), +32; no moments, +45. With each relaxed and with the full k-points, the best other state lies 13.5 meV per Sc higher.", "Band gap (r²SCAN+rVV10): none, so it is a metal. The density of states at the Fermi level, averaged over about 0.1 eV, is 0.83 per eV per atom. Its spin polarisation is 16%, in favour of the minority spin."]}, "run_times": {"this_calculation": ["r²SCAN+rVV10 single point, 9 runs: from 2 s (2 atoms, 1,352 k-points, light settings) to 72 s (4 atoms, 784 k-points, spin-polarised, light settings) on 4 vCPUs, summing to 2.7 min.", "r²SCAN+rVV10 single point, 2 runs (spin-polarised, light settings): 16 s (8 atoms, 384 k-points) and 21 s (4 atoms, 784 k-points) on 16 vCPUs (AMD EPYC).", "r²SCAN+rVV10 relaxation (2 atoms, 2,250 k-points, spin-polarised, 4 steps): 46 s on 4 vCPUs (Intel Xeon).", "r²SCAN+rVV10 relaxation, 4 runs (spin-polarised): from 11 s (2 atoms, 5,600 k-points, 4 steps) to 30 s (4 atoms, 2,800 k-points, 3 steps) on 16 vCPUs (AMD EPYC), summing to 74 s.", "r²SCAN+rVV10 single point with band energies (2 atoms, 5,600 k-points, bands at 326 k-points, spin-polarised): 21 s on 4 vCPUs (AMD EPYC).", "Together these used 45 vCPU-minutes."]}}